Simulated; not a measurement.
{"formula": "Dy3Fe2Si3", "space_group": "Cmcm", "property": "surface energy and work function", "of": {"face": "(0 0 1)", "terminations": ["DySi, with Dy at 1.90 Å beneath it as cut", "Dy, with Fe at 0.40 Å beneath it as cut"]}, "method": {"name": "r²SCAN on a slab", "program": "our DFT code", "known_error": "In our r²SCAN tests on four faces of Fe and Ni, work functions were 0.25 to 1.0 eV too low, and Fe's mean surface energy matched measurement; other magnets' are untested."}, "notes": ["The slab was started in the crystal's magnetic order, and no other was tried at the face.", "The surface stress is rough: in our test on one face of a metal, it went from 0.8 to 1.9 N/m with the mesh and the thickness.", "The moments are sizes, for each element's outermost atoms, however deep those lie. Each is within a sphere whose radius is about 0.4 of its atom's shortest bond, so a change in that bond at the face changes the value by that alone.", "The cut breaks 13.8 Dy–Dy (3.54 to 3.61 Å), 13.8 Dy–Si (2.90 to 2.98 Å), 9.2 Dy–Fe (3.19 to 3.22 Å) and 4.6 Fe–Si (2.58 Å) bonds per nm², for the two new faces together.", "The slab's two sides differ, so its energy and stress are their means, and any pair of numbers is in the order of the terminations.", "The slab is bare and stoichiometric. A learned potential (PET-OMat) chose its cut and starting positions, from which r²SCAN relaxed it, with its middle held. A reconstruction may have been missed, and no other thickness was tried.", "The remaining notes are on the crystal's structure and ground state.", "Dy is calculated as trivalent, with its 4f electrons held in the core, so their moment and levels are left out. Its PAW file is pslibrary's, regenerated with an added f projector that was set by agreement with VASP.", "r²SCAN puts the magnetic metals Cr, Fe and Co too low in energy beside many of their compounds, so one that has been made can seem unstable, most of all where that element is among its competing phases.", "r²SCAN can give a metal moments that are too large, or that the real one lacks, and can choose the wrong order."], "caution": "The crystal's structure or ground state is in some doubt; see the notes after the results.", "structure": {"cell": {"a": 4.134, "b": 10.493, "c": 13.792}, "sites": [["Dy", "4c", 0, 0.1332, 0.25], ["Dy", "8f", 0, 0.4185, 0.1125], ["Fe", "8f", 0, 0.2858, 0.5833], ["Si", "4c", 0, 0.8263, 0.25], ["Si", "8f", 0, 0.1194, 0.0399]], "relaxed_in": "r²SCAN", "starting_structure": "a calculated one from the Materials Project", "slab": {"atoms": 32, "thickness_A": 13.8, "surface_cell": {"a": 5.64, "b": 8.13, "gamma": 108.8}}}, "values": {"mean_surface_energy_J_per_m2": 1.36, "work_function_eV": [3.01, 2.85], "mean_tensile_surface_stress_averaged_over_directions_N_per_m": 1.0, "outer_atoms_move_out_from_slab_middle_A": [{"Dy": -0.01, "Si": -0.15}, {"Dy": -0.03}], "moment_within_spheres_of_topmost_atoms_μB": [{"Fe": 2.43}, {"Fe": 2.29}], "their_moment_within_spheres_in_the_crystal_μB": [{"Fe": 2.4}, {"Fe": 2.4}]}, "ground_state": {"method": "r²SCAN", "program": "our DFT code", "energy_above_hull_meV_per_atom": 34, "magnetic_order_without_4f_moments": "antiferromagnetic"}, "notes_on_the_results": {"notes": ["The remaining notes are on the crystal's structure and ground state.", "In its magnetic order, a distortion shifts atoms by up to 0.02 Å, which is averaged out in the structure that is given."]}, "run_times": {"this_property": ["The learned potential PET-OMat, first guess at the structure, which DFT may not use (32 atoms): 16 s on 4 vCPUs (AMD EPYC).", "The learned potential PET-OMat, screening and relaxations of candidate slabs, 4 runs: from 70 s (at most 96 atoms, 1 face) to 2.1 min (at most 145 atoms, 3 faces) on 16 vCPUs (AMD EPYC), summing to 6.6 min.", "Our DFT code, r²SCAN relaxation in a fixed cell, 2 runs (spin-polarised, cell with vacuum, 6 steps): 1.9 min (64 atoms, 15 k-points) and 2.4 min (32 atoms, 35 k-points) on 16 vCPUs (Intel Xeon).", "Our DFT code, r²SCAN relaxation in a fixed cell, 2 runs (96 atoms, 15 k-points, spin-polarised, cell with vacuum): 9.4 min (5 steps) and 55 min (10 steps) on 32 vCPUs (Intel Xeon).", "Our DFT code, r²SCAN single point, 5 runs (spin-polarised): from 3.7 min (32 atoms, 350 k-points) to 6.6 min (32 atoms, 392 k-points) on 16 vCPUs (Intel Xeon), summing to 23 min.", "Our DFT code, r²SCAN single point, 2 runs (96 atoms, 28 k-points, spin-polarised, cell with vacuum): 22 to 28 min each on 32 vCPUs (Intel Xeon).", "Together these used 70 vCPU-hours.", "These runs were for 4 cuts of its faces together."]}}